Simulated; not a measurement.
{"formula": "C10H4F2O2S", "space_group": "Pnma", "property": "orbital make-up of the electronic states", "method": {"name": "r²SCAN+rVV10, with Löwdin's projections of the states", "program": "our DFT code", "known_error": "In our tests on 61 crystals, our DFT code and VASP agreed within 0.05 eV on a centre and 1 point on a share nine times in ten, but another choice of orbitals often changes a share by 10 to 60% of itself, and typically moves a centre by 0.1 eV, or by 0.3 for an early metal's d and 0.7 for a metal's p."}, "notes": ["Our DFT code projects the states on free atoms' orbitals, made orthogonal by Löwdin's method, and our own script averages over energy, so counts and shares are approximate.", "A shell's centre is the mean energy of the middle 80% of its filled states, over all its element's atoms, and its marks are the means around their 10% and 90% points. Its count includes its share of the bonds, so a formally empty shell has one too.", "What a shell has below the lowest energy that is counted, as in the 2s bands of N, O and F, is left out, so its count can be short.", "Energies are from the valence-band top, and states are counted down to −12 eV. A shell may have gaps between its marks, so its centre is a mean and needn't be a level. Weight in a distant band can pull a mark far out, and the centre too.", "The shares of the highest filled and the lowest empty state are means over any states that are degenerate with them. Those within 0.3 eV can differ, since a flatter band nearby can outweigh that state.", "The rest of the states lies in shells that aren't named, such as most elements' outer s, or in no orbital, as between the atoms.", "The remaining notes are on the crystal's structure and ground state.", "In a crystal of molecules, the gap in r²SCAN+rVV10 was typically 35 to 45% narrower than by G₀W₀ in our tests."], "structure": {"cell": {"a": 19.739, "b": 11.493, "c": 3.65}, "sites": [["C", "8d", 0.0092, 0.1894, 0.1897], ["C", "8d", 0.0652, 0.1314, 0.3216], ["C", "8d", 0.1217, 0.1894, 0.4567], ["C", "8d", 0.2105, 0.6416, 0.3071], ["C", "8d", 0.2297, 0.1885, 0.694], ["H", "8d", 0.0337, 0.6405, 0.9117], ["H", "8d", 0.1968, 0.5512, 0.3343], ["O", "8d", 0.1743, 0.124, 0.5891], ["S", "4c", 0.3456, 0.25, 0.9144], ["F", "8d", 0.067, 0.0141, 0.3256]], "relaxed_in": "r²SCAN+rVV10", "starting_structure": "a measured one from the Crystallography Open Database"}, "values": {"filled_shells": {"C 2p": {"electrons_per_atom": 2.5, "centre_eV": -5.52, "lower_mark_eV": -10.0, "upper_mark_eV": -0.9}, "H 1s": {"electrons_per_atom": 0.6, "centre_eV": -6.64, "lower_mark_eV": -9.8, "upper_mark_eV": -4.4}, "O 2p": {"electrons_per_atom": 4.1, "centre_eV": -6.02, "lower_mark_eV": -9.9, "upper_mark_eV": -1.8}, "S 3p": {"electrons_per_atom": 3.6, "centre_eV": -3.72, "lower_mark_eV": -6.6, "upper_mark_eV": -0.7}, "F 2p": {"electrons_per_atom": 5.2, "centre_eV": -6.6, "lower_mark_eV": -9.7, "upper_mark_eV": -4.0}}, "shares_within_0.3_eV_of_the_valence_band_top_percent": {"C 2p": 52, "O 2p": 27, "S 3p": 18, "F 2p": 1, "the rest": 2}, "shares_within_0.3_eV_of_the_conduction_band_bottom_percent": {"C 2p": 76, "S 3p": 11, "O 2p": 3, "H 1s": 1, "the rest": 9}, "shares_of_the_highest_filled_state_percent": {"C 2p": 44, "O 2p": 27, "S 3p": 27, "the rest": 1}, "shares_of_the_lowest_empty_state_percent": {"C 2p": 71, "S 3p": 14, "O 2p": 3, "H 1s": 1, "F 2p": 1, "the rest": 10}}, "ground_state": {"method": "r²SCAN+rVV10", "program": "our DFT code", "energy_above_hull_meV_per_atom": 377, "magnetic_order": "none"}, "run_times": {"this_property": ["Our DFT code, r²SCAN+rVV10 single point with density of states (76 atoms, 63 k-points, 225-point k-mesh for the density of states): 2.1 min on 16 vCPUs (Intel Xeon)."]}}